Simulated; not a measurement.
{"formula": "Y4Ir", "space_group": "I4/m", "property": "orbital make-up of the electronic states", "method": {"name": "r²SCAN, with Löwdin's projections of the states", "program": "our DFT code", "known_error": "In our tests on 61 crystals, our DFT code and VASP agreed within 0.05 eV on a centre and 1 point on a share nine times in ten, but another choice of orbitals often changes a share by 10 to 60% of itself, and typically moves a centre by 0.1 eV, or by 0.3 for an early metal's d and 0.7 for a metal's p."}, "notes": ["Our DFT code projects the states on free atoms' orbitals, made orthogonal by Löwdin's method, and our own script averages over energy, so counts and shares are approximate.", "A shell's centre is the mean energy of the middle 80% of its filled states, over all its element's atoms, and its marks are the means around their 10% and 90% points. Its count includes its share of the bonds, so a formally empty shell has one too.", "Energies are from the Fermi level, and states are counted down to −12 eV, or −17 for Y 4d. A shell may have gaps between its marks, so its centre is a mean and needn't be a level. Weight in a distant band can pull a mark far out, and the centre too.", "Densities of states are of both spins, and are converged to about 5%, except beside narrow peaks and in dips. Those at the Fermi level are averaged over about 0.1 eV, so beside a steep edge they take in its tail.", "The rest of the states lies in shells that aren't named, such as most elements' outer s, or in no orbital, as between the atoms. Most metals' empty p shells aren't projected on, so their neighbours' counts and shares take in part of that weight.", "The d shell of Y is wide enough to take in part of the neighbours' states, so its weight in the filled states and at the Fermi level can be too high.", "These states are calculated without spin–orbit coupling, which would split Ir 5d."], "caution": "The crystal's structure or ground state is in some doubt; see the notes after the results.", "values": {"filled_shells": {"Y 4d": {"electrons_per_atom": 2.0, "centre_eV": -1.49, "lower_mark_eV": -3.3, "upper_mark_eV": -0.2}, "Ir 5d": {"electrons_per_atom": 8.1, "centre_eV": -2.75, "lower_mark_eV": -3.3, "upper_mark_eV": -1.7}}, "states_at_the_fermi_level_per_eV_per_atom": 0.82, "mean_states_per_eV_per_atom_in_ranges_from_the_fermi_level": {"−1.5 to 0 eV": 0.86, "−0.3 to 0 eV": 0.97, "0 to 0.3 eV": 0.61, "0 to 1.5 eV": 1.1}, "shares_at_the_fermi_level_percent": {"Y 4d": 77, "Ir 5d": 9, "the rest": 14}, "states_at_the_fermi_level_per_eV_per_atom_of_its_element": {"Y 4d": 0.8, "Ir 5d": 0.37}}, "structure": {"cell": {"a": 8.895, "c": 3.57}, "sites": [["Y", "8h", 0.2458, 0.4282, 0], ["Ir", "2a", 0, 0, 0]], "relaxed_in": "r²SCAN", "starting_structure": "a calculated one from the Alexandria database"}, "ground_state": {"method": "r²SCAN", "program": "our DFT code", "energy_above_hull_meV_per_atom": 78, "magnetic_order": "antiferromagnetic"}, "notes_on_the_results": {"notes": ["Within 1.5 eV of the Fermi level the density of states, per eV and atom and averaged over about 0.1 eV, is highest (1.74) at +1.00 eV. Within 1.5 eV of the Fermi level it is lowest (0.52) at +0.40 eV.", "The remaining notes are on the crystal's structure and ground state.", "DFT often gives a metal weak moments that the real one lacks, so this one's may not be real."]}, "run_times": {"this_property": ["Our DFT code, r²SCAN single point with density of states, 2 runs (10 atoms, 160 k-points, 1,152-point k-mesh for the density of states, spin-polarised): 1.8 to 2.2 min each on 16 vCPUs (Intel Xeon)."]}}